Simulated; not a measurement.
{"formula": "Y3Zn", "space_group": "Immm", "property": "plasma frequency and Fermi velocity", "method": {"name": "r²SCAN", "program": "The DFT code and BoltzTraP2 26.3.1", "known_error": "In our tests on 28 metals, its plasma frequencies missed the measured ones by 13% in the median and were mostly too high, most of all in the magnets Fe and FeSn, at 1.7 and 2.6 times the measured."}, "notes": ["BoltzTraP2 interpolated the bands from 2236 irreducible k-points. The sums over the Fermi surface are at 300 K, without spin–orbit coupling. The plasma frequency is Drude's, unscreened. All electrons are taken to have one mean free path λ, which isn't calculated. Correlations that make electrons heavier are left out."], "values": {"plasma_frequency_eV": 2.82, "rms_fermi_velocity_1e5_m_per_s": 2.92, "resistivity_times_mean_free_path_1e-16_ohm_m2": 20.1, "lowest_plasma_frequency_eV": 2.39, "highest_plasma_frequency_eV": 3.29, "resistivity_times_mean_free_path_along_best_axis_1e-16_ohm_m2": 17.0, "resistivity_times_mean_free_path_along_worst_axis_1e-16_ohm_m2": 26.0}, "structure": {"cell": {"a": 3.703, "b": 5.252, "c": 11.425}, "sites": [["Y", "2a", 0, 0, 0], ["Y", "4j", 0.5, 0, 0.2911], ["Zn", "2c", 0.5, 0.5, 0]], "relaxed_in": "r²SCAN", "starting_structure": "a calculated one from the Alexandria database"}, "ground_state": {"method": "r²SCAN", "program": "dft", "energy_above_hull_meV_per_atom": 47, "magnetic_order": "none"}, "notes_on_the_results": {"notes": ["The plasma frequency is 3.29 eV along a, 2.72 along c and 2.39 along b, with a root mean square of 2.82. On their own k-mesh, these sums have 0.99 states per eV and atom at the Fermi level.", "The resistivity times λ is 17.0 × 10⁻¹⁶ Ω m² along a, 19.2 along c and 26.0 along b, with a harmonic mean of 20.1."]}, "run_times": {"this_property": ["r²SCAN single point with band energies, 5 runs (4 atoms, 432 k-points): from 11 s (bands at 308 k-points) to 20 s (bands at 320 k-points) on 4 vCPUs, summing to 79 s.", "r²SCAN single point with band energies, 2 runs (4 atoms, 432 k-points): 7 s (bands at 766 k-points) and 14 s (bands at 2,236 k-points) on 16 vCPUs (AMD EPYC).", "BoltzTraP2, band interpolation and Boltzmann transport, 4 runs (4 atoms): from 2 s (4 bands, 112 irreducible k-points) to 21 s (5 bands, 2,236 irreducible k-points) on 4 vCPUs (AMD EPYC), summing to 30 s.", "Together these used 13 vCPU-minutes."]}}